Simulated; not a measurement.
{"formula": "Ba", "space_group": "Cmcm", "property": "Bader charges", "method": {"name": "r²SCAN, with Bader's analysis of the density", "program": "our DFT code", "known_error": "In our tests on over 100 crystals, our DFT code's and VASP's mean charges of an element differed by 0.01 e in the median, and by about 0.3 e at most, in perchlorates, where our DFT code's match a calculation with all the electrons."}, "notes": ["A Bader charge is not an oxidation state: in a salt it's usually smaller, and in an alloy it also counts how the atoms share the space.", "Our own script averages the atoms' charges, and gives any maximum of the density on a bond between two like atoms of a non-metal or metalloid to those atoms.", "Electrons between the atoms, as in an electride, count as an atom's unless the density has a maximum there."], "structure": {"cell": {"a": 4.419, "b": 8.012, "c": 7.467}, "sites": [["Ba", "4c", 0, 0.1491, 0.25]], "relaxed_in": "r²SCAN", "starting_structure": "a calculated one from the Materials Project"}, "values": {"mean_charges_e": {"Ba": 0.0}, "mean_basin_volumes_Å3": {"Ba": 66.1}}, "ground_state": {"method": "r²SCAN", "program": "our DFT code", "energy_above_hull_meV_per_atom": 32, "magnetic_order": "none"}, "notes_on_the_results": {"notes": ["The remaining notes are on the crystal's structure and ground state.", "The crystal lies 32 meV per atom above another structure of this formula, one from the Materials Project in space group Im-3m."]}, "run_times": {"this_property": ["Our DFT code, r²SCAN single point with Bader charges (2 atoms, 1,680 k-points): 9 s on 4 vCPUs (AMD EPYC)."]}}